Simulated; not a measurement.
{"formula": "HgZnTe2", "space_group": "I-42d", "property": "effective masses", "method": {"name": "r²SCAN+rVV10 without spin–orbit coupling or phonons, as the bare bands' conductivity masses, averaged over each edge's carriers at 300 K", "program": "The DFT code and BoltzTraP2 26.3.1", "known_error": "In our tests against HSE06 with spin–orbit coupling, r²SCAN's mean masses were 8% off for the electrons of 12 semiconductors and 13% off for the holes of nine, which were mostly too light."}, "notes": ["A carrier's mass is the harmonic mean over directions.", "The distance to the next band is the least at one k-point, among the states within 0.1 eV of the edge.", "Spin–orbit coupling on its heavy atoms can change the masses markedly.", "The remaining notes are on the crystal's structure and ground state.", "The ground state's two gaps alone don't show whether spin–orbit coupling has inverted the bands.", "Without spin–orbit coupling, a narrow gap in r²SCAN+rVV10 of a compound of Sb, Te, Hg or Tl can be too wide as well as too narrow.", "With spin–orbit coupling a gap in r²SCAN+rVV10 is usually too narrow, unless the bands are inverted, so it needn't be nearer the real one than the gap without."], "values": {"electron_mass_mₑ": 0.058, "electron_masses_by_direction_mₑ": {"in the ab plane": 0.057, "along c": 0.059}, "electron_density_of_states_mass_mₑ": 0.052, "effective_density_of_conduction_states_at_300_K_per_cm3": 3e+17, "conduction_bottom_at": "Γ", "distance_to_the_next_conduction_band_eV": 1.23, "hole_mass_mₑ": 0.49, "hole_masses_by_direction_mₑ": {"in the ab plane": 0.49, "along c": 0.49}, "hole_density_of_states_mass_mₑ": 0.95, "effective_density_of_valence_states_at_300_K_per_cm3": 2.3e+19, "valence_top_at": "Γ", "distance_to_the_next_valence_band_eV": 0.0}, "structure": {"cell": {"a": 6.314, "c": 12.511}, "sites": [["Hg", "4a", 0, 0, 0], ["Zn", "4b", 0, 0, 0.5], ["Te", "8d", 0.2759, 0.25, 0.125]], "relaxed_in": "r²SCAN+rVV10", "starting_structure": "a calculated one from the Open Quantum Materials Database"}, "ground_state": {"method": "r²SCAN+rVV10", "program": "dft", "energy_above_hull_meV_per_atom": 3, "magnetic_order": "none"}, "run_times": {"this_property": ["r²SCAN+rVV10 single point with band energies (8 atoms, 5×5×5 k-mesh, bands at 27 k-points): 36 s on 4 vCPUs (AMD EPYC).", "r²SCAN+rVV10 single point with band energies, 5 runs (8 atoms, 5×5×5 k-mesh): from 17 s (bands at 100 k-points) to 53 s (bands at 320 k-points) on 16 vCPUs, summing to 2.5 min.", "BoltzTraP2, band interpolation and Boltzmann transport (8 atoms, 4 bands, 582 irreducible k-points): 11 s on 4 vCPUs (Intel Xeon).", "Together these used 44 vCPU-minutes."]}}